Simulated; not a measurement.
{"formula": "Mg3RhAu2In3", "space_group": "P-62m", "property": "electron–phonon coupling and superconductivity", "method": {"name": "Harmonic phonons and their coupling to the electrons by linear response in r²SCAN, without spin–orbit coupling, and then the isotropic Eliashberg equations, with an assumed μ* of 0.13, the conventional value (arXiv:cond-mat/9604124), which we take at the phonons' root mean square energy", "program": "dft", "known_error": "In our tests on 39 superconductors it gave 0.3 to 5.5 times the measured transition temperature, and typically 1.3 times, on 20 its λ was typically 1.5 times the value inferred from experiment, and a few metals that hardly superconduct, or don't, got transitions of up to 12 K."}, "notes": ["The mesh of phonons stands for a supercell 13 Å wide. The electrons' smearing of 0.4 eV, with which the phonons were calculated, can hide a weak charge-density wave. For the sums over the Fermi surface, the phonons and their coupling were interpolated onto a much denser mesh.", "Spin–orbit coupling is left out, which may matter with Au.", "A transition temperature of zero means that none was found down to 0.1 K."], "caution": "Some of these results are doubtful; see the notes after them.", "structure": {"cell": {"a": 7.69, "c": 3.395}, "sites": [["Mg", "3f", 0.3836, 0, 0], ["Rh", "1a", 0, 0, 0], ["Au", "2d", "1/3", "2/3", 0.5], ["In", "3g", 0.7264, 0, 0.5]], "relaxed_in": "r²SCAN", "starting_structure": "a calculated one from the Alexandria database"}, "values": {"electron_phonon_coupling_lambda": 0.32, "lambda_by_the_element_that_moves": {"Mg": 0.06, "Rh": 0.04, "Au": 0.12, "In": 0.11}, "three_lowest_branches_share_of_lambda_percent": 38, "most_strongly_coupled_share_of_the_zone_that_gives_half_of_lambda_percent": 41, "superconducting_temperature_K": 0.0, "superconducting_temperature_at_other_mu_star_K": {"0.10": 0, "0.16": 0}, "superconducting_temperature_anisotropic_K": 0.0, "sommerfeld_coefficient_with_phonon_enhancement_mJ_per_K2_per_mol_of_formula_units": 7.4, "states_of_both_spins_at_fermi_level_per_eV_per_atom": 0.26, "plasma_energy_eV": 5.1, "root_mean_square_fermi_speed_1e6_m_per_s": 0.85, "coupling_weighted_logarithmic_mean_phonon_energy_meV": 9.1, "coupling_weighted_root_mean_square_phonon_energy_meV": 14, "lambda_times_mean_square_phonon_energy_meV2": 61, "phonon_energy_below_which_half_of_lambda_lies_meV": 8.4, "highest_phonon_energy_meV": 29}, "ground_state": {"method": "r²SCAN", "program": "dft", "energy_above_hull_meV_per_atom": 10, "magnetic_order": "none"}, "notes_on_the_results": {"notes": ["The density of states is averaged over much less than 0.1 eV, and a mean over that range differs from it.", "With an eighth of the points on the mesh for the Fermi surface, λ comes out 1% lower. The full mesh's density of states is within 3% of the converged one. The phonons' own mesh wasn't refined."]}, "run_times": {"this_property": ["r²SCAN single point, 2 runs (9 atoms): 11 s (63 k-points) and 33 s (735 k-points) on 4 vCPUs (Intel Xeon).", "r²SCAN relaxation (9 atoms, 275 k-points, 5 steps): 35 s on 4 vCPUs (Intel Xeon).", "r²SCAN DFPT electron–phonon coupling with its ground state, Boltzmann resistivity and Eliashberg equations (9 atoms, 128 k-points, 16-point q-mesh, 3,456-point fine k- and q-mesh): 9.3 min on 60 vCPUs (Intel Xeon).", "Together these used 9.4 vCPU-hours."]}}